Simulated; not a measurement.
{"formula": "CaAgSi2", "space_group": "Pnma", "property": "optical response and colour of a metal", "method": {"name": "r²SCAN", "program": "dft", "known_error": "In our tests on 21 metals, its reflectance near 633 nm missed the measured one by 4 percentage points in the median, but by 19 to 28 in copper, TiN and AuAl₂, and in an earlier test by 38 in VN."}, "notes": ["The spectrum is that of independent particles, without local fields or spin–orbit coupling. The free electrons' damping isn't calculated, but taken as 0.1 eV. The transitions between bands are smeared by 0.1 eV, and their lifetimes, which would smooth peaks and dips, are left out.", "A reflectance is a flat surface's at normal incidence, and the colour is that of its mirror reflection in daylight. They and ε are means over polarisations. The film is free-standing and has that mean ε, and the sunlight is AM1.5G. The sphere is far smaller than the wavelength, and a value for a range is a mean over photon energy. The dip is the lowest clear local minimum from 390 to 750 nm, and its place is only rough.", "r²SCAN puts the filled d bands of Ag too high, so any transitions from them begin too low, in a true metal by some tenths of an eV.", "The lowest plasmon is taken as the first energy at which ε₁ rises through zero with an ε₂ under 2, or under 5 if that zero is sharp. The strongest peak of energy loss can lie far higher. Over 8 eV ε₁ often grazes zero, so the plasmon can be many eV wide, and another zero could have counted. Its energy hasn't been tested against measurement."], "values": {"unscreened_plasma_energy_of_free_electrons_eV": 3.48, "least_unscreened_plasma_energy_over_polarisations_eV": 2.49, "polarisation_of_plasmon_and_onset": "along b", "lowest_plasmon_eV": 14.26, "interband_onset_eV": null, "reflectance_percent": {"450 nm": 42, "550 nm": 41, "633 nm": 41, "650 nm": 42}, "permittivity_at_633_nm": {"ε1": 5.6, "ε2": 13}, "dip_in_reflectance": {"wavelength_nm": 510, "reflectance_percent": 39}, "interband_ε2": {"0.5 eV": 19, "0.75 eV": 26, "1 eV": 15, "1.25 eV": 13, "1.5 eV": 14, "2 eV": 13, "3 eV": 15, "5 eV": 7.5}, "colour_CIELAB": {"L*": 70, "a*": 2, "b*": -1, "C*": 3}, "sunlight_absorbed_by_an_opaque_piece_percent": 54, "daylight_through_a_10_nm_film_percent": 34, "width_of_hyperbolic_range_eV": 0.0, "absorption_of_a_small_sphere_in_water_um2_per_um3": {"400 to 700 nm": 13, "700 to 1350 nm": 7.7}, "mean_interband_ε2_from_800_to_2500_nm": 18}, "structure": {"cell": {"a": 6.856, "b": 4.272, "c": 10.939}, "sites": [["Ca", "4c", 0.1403, 0.25, 0.1396], ["Ag", "4c", 0.1494, 0.25, 0.4396], ["Si", "4c", 0.0309, 0.25, 0.662], ["Si", "4c", 0.184, 0.25, 0.8522]], "relaxed_in": "r²SCAN", "starting_structure": "a calculated one from the Alexandria database"}, "ground_state": {"method": "r²SCAN", "program": "dft", "energy_above_hull_meV_per_atom": 50, "magnetic_order": "none"}, "notes_on_the_results": {"notes": ["The free electrons' plasma energy is 3.48 eV (3.4 along a, 4.3 along b and 2.5 along c). The plasmon is given for light polarised along b, where the crystal conducts best. That polarisation's ε₁ first rises through zero at 1.15 eV, but with an ε₂ of 11 that is too damped to count as a plasmon. The lowest zero that is sharp, or has little loss, is the plasmon at 14.26 eV.", "Up to 8 eV, the mean ε₂ of the transitions between bands has local peaks of 28 at 0.7 eV and 16 at 3.3 eV. For light polarised along b, the ε₂ of the transitions between bands is already over 1 at 0.3 eV, the lowest energy that is looked at, so no onset is given. A clear window, in which it stays under 1 just above the plasmon, is looked for only where the plasmon lies under 5 eV.", "At 633 nm, depending on the polarisation, it reflects 36% along a, 42% along b and 45% along c, a contrast of 9 points.", "The absorption of a small sphere of it in water has no strong, clear peak between 0.5 and 5 eV, but rises to 70 μm² per μm³ by 5 eV. The sphere's plasmon needs ε₁ near −3.5 and a small ε₂.", "From 0.46 eV to 1.45 eV, ε₁ is negative for one polarisation and positive for another, and that is the widest of several such stretches. But to count as hyperbolic it has to be larger in size than ε₂ in both, and no such range is 0.05 eV wide. Within that stretch it comes nearest at 1.00 eV, where ε is −10 + 22i along a, −3.8 + 13i along b and 8.0 + 15i along c.", "The remaining notes are on the crystal's structure and ground state.", "Another structure of this formula, one from Alexandria in space group Cmcm, lies 10 meV per atom below the crystal."]}, "run_times": {"this_property": ["r²SCAN single point with independent-particle optics (16 atoms, 192 k-points, 96-point k-mesh for the optics, 188 bands, k·p interpolation between the k-points): 3.9 min on 4 vCPUs (Intel Xeon)."]}}